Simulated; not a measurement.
{"film": "amorphous InGaZnO₄", "defect": "one added H", "method": "Plane-wave PAW DFT in VASP 6.6.1, with the potentials In_d, Ga_d_GW, Zn, O and H, at 450 eV, in a periodic amorphous cell of about 72 metal atoms, made self-consistent at the one k-point (¼, ¼, ¼). Each run begins with a rough one in PBEsol, which in a charged cell gives a BRMIX warning, as it starts from neutral atoms. Every run is a single point at a structure that r²SCAN relaxed in our DFT code, in a cell that a learned potential had quenched. A defect's structure is a minimum from a search about one site. It needn't be the lowest there, nor its charge the stable one. The cell has one defect for about 100 O, and a uniform background cancels any charge. Its O are matched to the perfect film's by the least movement, which also names any vacant site, and a distance from the defect is from the nearest of that site and its H. r²SCAN and LAK are meta-GGAs, and HSE06 is a screened hybrid. A shift is a core electron's binding energy, as XPS sees it, less its element's mean in the perfect cell. An initial-state shift has no hole, and is that of the depth of r²SCAN's 1s level, for the metals too. A shift with the hole comes from the cost in total energy of taking an electron from one atom's O 1s, In 3d, Ga 2p or Zn 2p shell and out of the cell, while the valence electrons relax, without spin, and the atoms and the other core electrons are held. That cost less the 1s level's depth is set against its mean over eight O, or two atoms of that metal, drawn at random from the perfect cell, and the difference is added to the initial-state shift. A defect's cell is aligned with the perfect one on the levels of the half of the atoms that lie furthest from the defect. The atoms described are any hydroxyl's O, the nearest metal to any H on metal and, where electrons are trapped, the nearby metal or pair of metals whose spheres gain most s electrons in r²SCAN. Beside an H, those must also match the metals that hold the electrons in our DFT code. If that leaves no O or no metal, the most changed one is added, which is that within 4 Å whose 1s level the defect moves most, up or down. In, Ga and Zn count as bonded to O within 2.65, 2.35 and 2.5 Å, and to H within 2.45, 2.2 and 2.25, and H to O within 1.3.", "film's_making": "The film is modelled by 8 cubic, periodic and stoichiometric cells of 168 atoms, with no surface and no hydrogen of their own. A learned potential cooled each from a melt, at 10 K/ps from 1,900 to 700 K, at no pressure. r²SCAN relaxed the cells to zero pressure, though a cube keeps a shear stress of about 1 GPa, and aged them: it put a vacancy (neutral, and +2) or a proton at each O, or a hydride beside each metal atom, relaxed, undid that and relaxed again, and kept any form that was over 0.04 eV lower with no O–O or metal–metal bond. A wider search can still find lower ones. A sputtered or ALD film isn't made so, and its structure may differ.", "known_errors": "An initial-state shift can have the wrong sign beside a defect: in our first 450 or so defects, r²SCAN's hole added 0.4 to 1.0 eV at a hydroxyl, and took 0.3 to 1.0 eV from a metal with trapped electrons, 0.2 ± 0.1 from a hydride's metal and 0.1 ± 0.2 from an O beside a vacancy. Beside a charged defect that was alone, with no free carriers, the shifts would be roughly 0.2 eV higher for each positive charge and lower for each negative one, which can be 100% of them, and that isn't added. The few drawn atoms leave the zero of the shifts with a hole unsure by about 0.04 eV, or 8% of a shift of 0.5 eV. In five defects' cells, a cutoff of 600 eV or four k-points moved r²SCAN's shifts by at most 0.01 eV, or 2% of their mean size. Between gases, such shifts were within about 5% of those of PySCF with all electrons, though each metal had only two or three gases. No larger cell was tried, and no second code has repeated a film.", "lab_check": "Against hydroxyls' measured O 1s shifts in eight crystalline hydroxides and oxyhydroxides, r²SCAN's were 14% (0.16 eV) off on average, mostly too small, which passes our bar of 25%. LAK's and HSE06's were 12% off. In amorphous InGaZnO₄, ZnGa₂O₄ and ZnAl₂O₄, seven separations of O 1s from a metal's line, less the same in that metal's own oxide, were 92% (0.23 eV) off in r²SCAN, which misses that bar, though the sources themselves scatter by 0.1 to 0.3 eV. The shifts of metal–metal bonds in GaSe and InSe had the right sign and were 33% too small, but are too few for a test. No shift at a vacancy or a hydride was checked.", "series": "XPS shifts: added H atoms in amorphous InGaZnO₄", "cell": {"name": "cell 3, site 99", "atoms_with_no_defect": "In24 Ga24 Zn24 O96", "side_Å": 12.92, "film's_density_g/cm³": 5.84}, "charge": "−1", "hydrogen_is": "a hydroxyl", "atoms_within_4_Å_of_the_defect_or_described_below,_by_their_numbers_in_this_cell,_xyz_in_Å": "H 168: 0.00 0.00 0.00; O 141: 0.71 0.00 -0.66; O 85: -0.73 0.76 2.25; Zn 57: 0.73 1.74 -1.82; O 129: -0.99 -1.99 1.48; Zn 49: 0.67 -2.07 -1.63; In 0: 2.73 0.04 0.18; O 112: -2.83 -0.60 0.49; O 116: -1.22 -1.91 -1.86; O 75: -1.50 1.29 -2.17; Ga 36: -2.04 -0.60 2.25; O 94: 2.46 -1.91 1.03; Ga 27: -1.69 -0.45 -2.80; O 79: 2.67 1.90 -0.96; In 8: -2.23 -2.58 -0.10; Zn 53: -2.52 2.17 -0.84; In 3: 0.70 -2.30 2.49; In 10: 1.06 1.31 3.06; O 100: 2.65 1.52 1.75; O 99: -1.86 3.06 0.76; O 150: 0.99 -3.61 -0.52; O 149: 1.88 -1.53 -2.97; Zn 65: -1.53 2.50 2.72", "about_this_form": ["A wider search in r²SCAN has since found a lower form at this site and charge.", "Its H is bonded as at charge +1, and metals nearby trap the two further electrons. Except in Ga-rich films with no In, such forms nearly always lie over their site's form at +1 in HSE06, even with the Fermi level at the conduction edge.", "The film doesn't go back once this defect is undone, so its changes include a lasting rearrangement."], "atoms": [{"line": "O 1s of atom 141", "is": "a hydroxyl's O", "neighbours_(and_how_many_O_each_metal_has)": "Zn at 2.09 Å (5 O), In at 2.18 Å (6 O), Zn at 2.28 Å (4 O); H at 0.972 Å", "from_the_defect_Å": 0.97, "in_the_perfect_film": "Ga at 1.85 Å (4 O), Zn at 1.97 Å (5 O), In at 2.12 Å (5 O)", "moved_from_there_Å": 0.5, "initial-state_shift_in_r²SCAN_eV": 0.91, "of_which_the_change_from_the_perfect_film_eV": 0.89, "shift_with_the_hole_eV": {"r²SCAN": 1.52, "LAK": 1.65, "HSE06": 1.54}}, {"line": "Ga 2p of atom 36", "is": "a metal with a share of the trapped electrons", "neighbours": "O at 1.88, 1.91 and 1.93 Å; nearest metal Ga at 2.70 Å", "from_the_defect_Å": 3.1, "in_the_perfect_film": "O at 1.83, 1.85, 1.87 and 1.89 Å; nearest metal In at 3.02 Å", "moved_from_there_Å": 1.92, "s_electrons_gained_in_r²SCAN": 0.13, "initial-state_shift_in_r²SCAN_eV": -0.14, "of_which_the_change_from_the_perfect_film_eV": -0.15, "shift_with_the_hole_eV": {"r²SCAN": -0.73, "LAK": -0.76, "HSE06": -0.8}}], "other_atoms_within_4_Å": {"columns": "the atom (and its neighbours), its distance from the defect in Å, its initial-state shift in r²SCAN, and the change in that from the perfect film, in eV", "rows": ["O 85 (InGaZn) 2.49 -0.05 -0.01", "Zn 57 (5 O) 2.62 0.28 0.24", "O 129 (In2Ga) 2.67 -0.23 0.11", "Zn 49 (4 O, was 3 O) 2.71 -0.04 -0.25", "In 0 (6 O, was 5 O) 2.73 0.33 0.05", "O 112 (InGa2) 2.93 -0.26 -0.43", "O 116 (InGaZn) 2.93 -0.08 -0.01", "O 75 (InGaZn2) 2.94 0.05 0.27", "O 94 (In2GaZn) 3.28 0.53 0.09", "Ga 27 (4 O) 3.30 -0.29 0.13", "O 79 (In3Zn) 3.41 -0.15 0.17", "In 8 (6 O) 3.41 -0.27 -0.12", "Zn 53 (4 O) 3.43 -0.26 0.15", "In 3 (5 O) 3.46 0.36 0.13", "In 10 (5 O) 3.49 0.17 0.10", "O 100 (In3Zn) 3.52 0.31 0.05", "O 99 (InGaZn2, was InZn2) 3.66 -0.20 0.30", "O 150 (GaZn2) 3.78 -0.21 0.06", "O 149 (In2Zn) 3.83 -0.41 -0.16", "Zn 65 (5 O) 4.00 0.01 0.04"]}, "initial-state_shifts_in_r²SCAN_of_the_cell's_95_O_other_than_a_hydroxyl's": {"mean_change_from_the_perfect_film_of_the_11_within_4_Å_eV": 0.04, "greatest_eV": {"here": 0.95, "at_the_same_sites_in_the_perfect_film": 1.0}, "number_over_+0.8_eV": {"here": 1, "at_the_same_sites_in_the_perfect_film": 2}}, "rough_addition_to_the_shifts_beside_the_defect_if_it_were_alone,_with_no_background_or_free_carriers,_as_a_point_charge_in_the_film's_calculated_static_permittivity_eV": -0.2, "mean_seconds_for_one_hole_on_16_vCPUs,_with_the_last_two_starting_from_r²SCAN's_orbitals": {"the start in PBEsol": 242, "r²SCAN": 364, "LAK": 396, "HSE06": 2466}, "run_times": ["r²SCAN ground state, with core levels and field gradients, in VASP, 2 runs (168 to 169 atoms): 440 to 715 s each on 16 vCPUs (AMD EPYC, Intel Xeon).", "single points with a core hole in r²SCAN, then LAK, then HSE06, in VASP, 2 runs (169 atoms): 3,135 to 3,802 s each on 16 vCPUs (AMD EPYC, Intel Xeon).", "LAK ground state, with core levels and field gradients, in VASP (169 atoms): 1,076 s on 16 vCPUs (AMD EPYC).", "HSE06 ground state, with core levels and field gradients, in VASP (169 atoms): 3,061 s on 16 vCPUs (AMD EPYC)."]}